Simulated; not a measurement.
{"formula": "Zr2Au3", "space_group": "P4/nmm", "property": "optical response and colour of a metal", "method": {"name": "r²SCAN", "program": "dft", "known_error": "In our tests on 21 metals, its reflectance near 633 nm missed the measured one by 4 percentage points in the median, but by 19 to 28 in copper, TiN and AuAl₂, and in an earlier test by 38 in VN."}, "notes": ["The spectrum is that of independent particles, without local fields or spin–orbit coupling. The free electrons' damping isn't calculated, but taken as 0.1 eV. The transitions between bands are smeared by 0.1 eV, and their lifetimes, which would smooth peaks and dips, are left out.", "A reflectance is a flat surface's at normal incidence, and the colour is that of its mirror reflection in daylight. They and ε are means over polarisations. The film is free-standing and has that mean ε, and the sunlight is AM1.5G. The sphere is far smaller than the wavelength, and a value for a range is a mean over photon energy.", "r²SCAN puts the filled d bands of Au too high, so any transitions from them begin too low, in a true metal by some tenths of an eV. These are the figures of the magnetic order that is given, and can change much with that order. The plasma energy and colour can be far off if the moments are false.", "The lowest plasmon is taken as the first energy at which ε₁ rises through zero with an ε₂ under 2, or under 5 if that zero is sharp. The strongest peak of energy loss can lie far higher. Over 8 eV ε₁ often grazes zero, so the plasmon can be many eV wide, and another zero could have counted. Its energy hasn't been tested against measurement."], "caution": "The crystal's structure or ground state is in some doubt; see the notes after the results.", "structure": {"origin_choice": 2, "cell": {"a": 3.56, "c": 15.168}, "sites": [["Zr", "2c", 0.25, 0.25, 0.0629], ["Zr", "2c", 0.25, 0.25, 0.6464], ["Au", "2c", 0.25, 0.25, 0.258], ["Au", "2c", 0.25, 0.25, 0.4526], ["Au", "2c", 0.25, 0.25, 0.8432]], "relaxed_in": "r²SCAN", "starting_structure": "a calculated one, made by putting other elements into a structure from the Materials Project or the Crystallography Open Database and relaxing it with the learned potential PET-OMat"}, "values": {"unscreened_plasma_energy_of_free_electrons_eV": 3.03, "least_unscreened_plasma_energy_over_polarisations_eV": 1.68, "polarisation_of_plasmon_and_onset": "across c", "lowest_plasmon_eV": 12.45, "interband_onset_eV": null, "reflectance_percent": {"450 nm": 51, "550 nm": 54, "633 nm": 52, "650 nm": 51}, "permittivity_at_633_nm": {"ε1": 10, "ε2": 24}, "interband_ε2": {"0.5 eV": 46, "0.75 eV": 29, "1 eV": 21, "1.25 eV": 22, "1.5 eV": 21, "2 eV": 24, "3 eV": 15, "5 eV": 12}, "colour_CIELAB": {"L*": 78, "a*": -2, "b*": 2, "C*": 3}, "sunlight_absorbed_by_an_opaque_piece_percent": 48, "daylight_through_a_10_nm_film_percent": 19, "width_of_hyperbolic_range_eV": 0.0, "absorption_of_a_small_sphere_in_water_um2_per_um3": {"400 to 700 nm": 12, "700 to 1350 nm": 4.9}, "mean_interband_ε2_from_800_to_2500_nm": 26}, "ground_state": {"method": "r²SCAN", "program": "dft", "energy_above_hull_meV_per_atom": 20, "magnetic_order": "ferromagnetic", "kind_of_order_is_decided_in_this_method": false}, "notes_on_the_results": {"notes": ["The free electrons' plasma energy is 3.03 eV (3.5 across c and 1.7 along c). The plasmon is given for light polarised across c, where the crystal conducts best. That polarisation's ε₁ first rises through zero at 0.89 eV, but with an ε₂ of 23 that is too damped to count as a plasmon. The lowest zero that is sharp, or has little loss, is the plasmon at 12.45 eV.", "Up to 8 eV, the mean ε₂ of the transitions between bands has a local peak of 13 at 5.3 eV. For light polarised across c, the ε₂ of the transitions between bands is already over 1 at 0.3 eV, the lowest energy that is looked at, so no onset is given. A clear window, in which it stays under 1 just above the plasmon, is looked for only where the plasmon lies under 5 eV.", "At 633 nm, depending on the polarisation, it reflects 51% across c and 54% along c, a contrast of 2 points by the unrounded values.", "Between 0.5 and 5 eV, a small sphere of it in water absorbs with its most prominent peak at 3.52 eV, where its cross-section for each volume is 32 μm² per μm³ and ε is −1.4 + 7.9i for the polarisation that absorbs most. By 5 eV that cross-section has risen further, to 39. The sphere's plasmon needs ε₁ near −3.5 and a small ε₂.", "From 2.76 eV to 3.61 eV, ε₁ is negative for one polarisation and positive for another, and that is the widest of several such stretches. But to count as hyperbolic it has to be larger in size than ε₂ in both, and no such range is 0.05 eV wide. Within that stretch it comes nearest at 3.47 eV, where ε is 2.5 + 11i across c and −2.1 + 8.5i along c.", "The remaining notes are on the crystal's structure and ground state.", "The magnetic order is undecided, since the lowest states are too close to rank with confidence. DFT often gives a metal weak moments that the real one lacks, so this one's may not be real."]}, "run_times": {"this_property": ["r²SCAN single point with independent-particle optics (10 atoms, 484 k-points, 242-point k-mesh for the optics, 158 bands, k·p interpolation between the k-points, spin-polarised): 61 s on 16 vCPUs (AMD EPYC)."]}}